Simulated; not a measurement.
{"formula": "SrCa2Te3", "space_group": "P-3m1", "property": "band gap", "method": {"name": "HSE06, without phonons or spin–orbit coupling, but for the values that name the coupling", "program": "dft", "known_error": "In our tests on 150 semiconductors to which it gave 1 to 4 eV, HSE06 missed the measured gap by 0.3 eV on average, and was up to about 1 eV too narrow in ionic ones."}, "notes": ["The change that spin–orbit coupling makes to the gap is from HSE06 made self-consistent with it.", "In our tests on 16 gaps under 4 eV, HSE06 with the coupling was 0.2 eV narrower than measured on average, and it can be 1 eV narrower in an ionic crystal."], "structure": {"cell": {"a": 4.564, "c": 11.18}, "sites": [["Sr", "1a", 0, 0, 0], ["Ca", "2d", "1/3", "2/3", 0.3384], ["Te", "1b", 0, 0, 0.5], ["Te", "2d", "1/3", "2/3", 0.8222]], "relaxed_in": "r²SCAN+rVV10", "starting_structure": "a calculated one from the Open Quantum Materials Database"}, "values": {"band_gap_eV": 2.31, "gap_type": "indirect", "valence_top_at": "Γ", "conduction_bottom_at": "M", "least_direct_gap_eV": 3.35, "least_direct_gap_at": "M", "band_gap_with_spin_orbit_eV": 2.01, "least_direct_gap_with_spin_orbit_eV": 3.13}, "ground_state": {"method": "r²SCAN+rVV10", "program": "dft", "energy_above_hull_meV_per_atom": 6, "band_gap_eV": 1.92, "band_gap_with_spin_orbit_eV": 1.65, "magnetic_order": "none"}, "run_times": {"this_property": ["HSE06 single point with band energies (6 atoms, 50 k-points, bands at 1 k-point): 10 s on 16 vCPUs (AMD EPYC).", "HSE06 single point (6 atoms, 36 k-points): 9 s on 16 vCPUs (AMD EPYC).", "HSE06+SOC single point (6 atoms, 36 k-points): 35 s on 16 vCPUs (AMD EPYC).", "Together these used 14 vCPU-minutes."]}}